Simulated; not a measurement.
{"formula": "SbPSe3", "space_group": "Pnma", "property": "orbital make-up of the electronic states", "method": {"name": "r²SCAN+rVV10, with Löwdin's projections of the states", "program": "our DFT code", "known_error": "In our tests on 61 crystals, our DFT code and VASP agreed within 0.05 eV on a centre and 1 point on a share nine times in ten, but another choice of orbitals often changes a share by 10 to 60% of itself, and typically moves a centre by 0.1 eV, or by 0.3 for an early metal's d and 0.7 for a metal's p."}, "notes": ["Our DFT code projects the states on free atoms' orbitals, made orthogonal by Löwdin's method, and our own script averages over energy, so counts and shares are approximate.", "A shell's centre is the mean energy of the middle 80% of its filled states, over all its element's atoms, and its marks are the means around their 10% and 90% points. Its count includes its share of the bonds, so a formally empty shell has one too.", "Energies are from the valence-band top, and states are counted down to −17 eV. A shell may have gaps between its marks, so its centre is a mean and needn't be a level. Weight in a distant band can pull a mark far out, and the centre too.", "The shares of the highest filled and the lowest empty state are means over any states that are degenerate with them. Those within 0.3 eV can differ, since a flatter band nearby can outweigh that state.", "The rest of the states lies in shells that aren't named, such as most elements' outer s, or in no orbital, as between the atoms.", "These states are calculated without spin–orbit coupling, which would split Sb 5p and Se 4p."], "caution": "The crystal's structure or ground state is in some doubt; see the notes after the results.", "values": {"filled_shells": {"Sb 5s": {"electrons_per_atom": 1.9, "centre_eV": -8.95, "lower_mark_eV": -13.5, "upper_mark_eV": -2.4}, "Sb 5p": {"electrons_per_atom": 2.6, "centre_eV": null, "lower_mark_eV": null, "upper_mark_eV": -1.8}, "P 3p": {"electrons_per_atom": 2.8, "centre_eV": null, "lower_mark_eV": null, "upper_mark_eV": -2.4}, "Se 4p": {"electrons_per_atom": 4.3, "centre_eV": -3.19, "lower_mark_eV": -7.1, "upper_mark_eV": -0.9}}, "shares_within_0.3_eV_of_the_valence_band_top_percent": {"Se 4p": 74, "P 3p": 3, "Sb 5p": 2, "Sb 5s": 2, "the rest": 19}, "shares_within_0.3_eV_of_the_conduction_band_bottom_percent": {"P 3p": 41, "Se 4p": 22, "Sb 5p": 17, "Sb 5s": 2, "the rest": 18}, "shares_of_the_highest_filled_state_percent": {"Se 4p": 76, "P 3p": 4, "Sb 5p": 1, "the rest": 20}, "shares_of_the_lowest_empty_state_percent": {"P 3p": 43, "Sb 5p": 20, "Se 4p": 14, "Sb 5s": 2, "the rest": 21}}, "structure": {"cell": {"a": 9.251, "b": 3.777, "c": 14.223}, "sites": [["Sb", "4c", 0.0451, 0.25, 0.1405], ["P", "4c", 0.1398, 0.25, 0.5438], ["Se", "4c", 0.0147, 0.25, 0.3935], ["Se", "4c", 0.1773, 0.25, 0.9774], ["Se", "4c", 0.2833, 0.25, 0.7119]], "relaxed_in": "r²SCAN+rVV10", "starting_structure": "a calculated one from the Alexandria database"}, "ground_state": {"method": "r²SCAN+rVV10", "program": "our DFT code", "energy_above_hull_meV_per_atom": 92, "magnetic_order": "none"}, "notes_on_the_results": {"notes": ["Part of Sb 5p lies far down, among the s bands, which pull its lower mark down to −11.3 eV, and can pull its centre too, which comes out at −4.24 eV, so neither is given as a value.", "Part of P 3p lies far down, among the s bands, which pull its lower mark down to −12.0 eV, and can pull its centre too, which comes out at −5.10 eV, so neither is given as a value.", "The remaining notes are on the crystal's structure and ground state.", "In r²SCAN+rVV10, a gap as narrow as this crystal's is often half the real one, or less."]}, "run_times": {"this_property": ["Our DFT code, r²SCAN+rVV10 single point with density of states (20 atoms, 96 k-points, 360-point k-mesh for the density of states): 64 s on 16 vCPUs (AMD EPYC)."]}}